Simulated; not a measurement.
{"formula": "In0.5Ca0.5Te", "space_group": "Fm-3m", "property": "random alloy", "of": {"alloy": "In1-xCaxTe", "x": 0.5}, "method": {"name": "r²SCAN+rVV10 on a special quasirandom cell of 60 atoms, at 0 K and without the entropy of mixing", "program": "The DFT code, and icet 4.0 for the arrangement", "known_error": "We have no test on such alloys, and in our tests on eight alloys of two metals, the mixing energy missed the measured or fitted one by 17 meV per atom on average, and by 48 in Cu–Au."}, "notes": ["In and Ca differ by an odd number of valence electrons. The cell has no spin and no defect to compensate that, where a real alloy may trap or compensate its carriers.", "Neither end member was found to have moments, and the cell was calculated without spin.", "The distances are means over each shared site's 6 nearest atoms.", "The formation energy is relative to fcc In, fcc Ca and trigonal Te."], "structure": {"cell": {"a": 6.295}, "sites": [[{"In": 0.5, "Ca": 0.5}, "4a", 0, 0, 0], ["Te", "4b", 0.5, 0.5, 0.5]], "relaxed_in": "r²SCAN+rVV10", "starting_structure": "one between the relaxed InTe and CaTe, both begun in the structure of InTe, which is a measured one from the Crystallography Open Database"}, "values": {"mixing_energy_meV_per_atom": 68.2, "interaction_parameter_eV_per_shared_site": 0.545, "formation_energy_eV_per_atom": -1.09, "density_g_per_cm3": 5.46, "volume_Å3_per_atom": 31.18, "volume_above_vegards_law_percent": 1.3, "mean_nearest_neighbour_distances_Å": {"In–Te": 3.14, "Ca–Te": 3.16}}, "ground_state": {"method": "r²SCAN+rVV10", "program": "dft", "energy_above_hull_meV_per_atom": 92}, "notes_on_the_results": {"notes": ["The cell has no gap in r²SCAN+rVV10, so HSE06 wasn't run.", "Among measured and predicted phases the hull is of CaTe (Fm-3m) and InTe (R3m), and lies 24 meV per atom below the end members in this structure, from which the mixing energy is taken.", "The mixing energy takes the end members on their usual meshes, and would be 69.2 meV per atom with them on the cell's own k-points. In our tests on small cells of metals, the k-points left errors of up to 4 meV per atom in the mixing energy.", "The structure is the supercell's average, in InTe's symmetry, and the atoms lie up to 0.12 Å from its sites. A learned potential took the relaxation's first steps, and DFT finished it."]}, "run_times": {"this_property": ["r²SCAN+rVV10 single point, 3 runs (2 atoms): from 7 s (1,024 k-points, light settings) to 9 s (5×5×5 k-mesh, spin-polarised) on 4 vCPUs (Intel Xeon), summing to 24 s.", "r²SCAN+rVV10 relaxation, 3 runs (2 atoms): from 10 s (12×12×12 k-mesh, spin-polarised, 5 steps) to 20 s (15×15×15 k-mesh, 4 steps) on 4 vCPUs, summing to 43 s.", "r²SCAN+rVV10 single point with band energies (2 atoms, 9×9×9 k-mesh, bands at 132 k-points): 8 s on 4 vCPUs (Intel Xeon).", "r²SCAN+rVV10 single point with density of states (2 atoms, 13×13×13 k-mesh): 8 s on 4 vCPUs (Intel Xeon).", "r²SCAN+rVV10+SOC single point with density of states (2 atoms, 13×13×13 k-mesh): 17 s on 4 vCPUs (Intel Xeon).", "The learned potential PET-MAD, first guess at the structure, which DFT may not use (2 atoms): 12 s on 4 vCPUs (AMD EPYC).", "r²SCAN+rVV10 single point, 5 runs (2 atoms): from 5 s (9×9×9 k-mesh) to 34 s (1,800 k-points) on 4 vCPUs (Intel Xeon), summing to 82 s.", "r²SCAN+rVV10 single point (60 atoms, 60 k-points): 6.2 min on 16 vCPUs (Intel Xeon).", "r²SCAN+rVV10 relaxation, 3 runs (2 atoms): from 5 s (5×5×5 k-mesh, 2 steps) to 8 s (4×4×4 k-mesh, 4 steps) on 4 vCPUs (Intel Xeon), summing to 21 s.", "r²SCAN+rVV10 relaxation (60 atoms, 3×3×3 k-mesh, 5 steps): 5.3 min on 16 vCPUs (Intel Xeon).", "r²SCAN+rVV10 single point with band energies, 4 runs (2 atoms, 5×5×5 k-mesh): from 3 s (bands at 48 k-points) to 7 s (bands at 12 k-points) on 4 vCPUs (Intel Xeon), summing to 23 s.", "The learned potential PET-MAD, relaxations of the shaken end members, with the choice of their supercell (60 atoms): 38 s on 4 vCPUs (AMD EPYC).", "icet and the learned potential PET-MAD, search for a special quasirandom structure, and its relaxation to start DFT from (60 atoms): 34 s on 4 vCPUs (AMD EPYC).", "Together these used 3.4 vCPU-hours.", "Of these, the runs added for a random alloy's supercell (methods run: r²SCAN+rVV10, a learned potential) used 3.4 vCPU-hours.", "A calculation may also rest on runs that weren't added for it.", "Its runs, timed or not, include those on its pure end members."]}}